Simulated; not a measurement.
{"formula": "Ag3Zn2", "space_group": "C2/m", "property": "electric field gradients and quadrupole couplings", "method": {"name": "r²SCAN", "program": "dft", "known_error": "In our tests on 74 crystals, 83 quadrupole couplings of various elements lay typically 10% from the measured ones, and within 25% four times in five, though small ones can be far off."}, "notes": ["The gradients are for atoms at rest. Vzz is the tensor's principal value of largest size. A coupling is the size of eQVzz/h, for the isotope's tabulated quadrupole moment Q (Stone, IAEA, INDC(NDS)-0833, 2021). A site's number counts its element's sites in the structure's order."], "caution": "Some of these results are doubtful; see the notes after them.", "values": {"sites": {"Ag1": {"Vzz_1e21_V_per_m2": 3.71, "asymmetry": 0.42}, "Ag2": {"Vzz_1e21_V_per_m2": 1.73, "asymmetry": 0.56}, "Zn": {"Vzz_1e21_V_per_m2": -0.85, "asymmetry": 0.92, "Vzz_axis": "at 58° to its shortest bond (to Zn)", "isotope": "67Zn", "quadrupole_coupling_size_MHz": 2.52, "highest_NQR_line_MHz": 0.674}}}, "structure": {"cell": {"a": 8.496, "b": 4.109, "c": 5.962, "beta": 130.07}, "sites": [["Ag", "2a", 0, 0, 0], ["Ag", "4i", 0.2072, 0, 0.6233], ["Zn", "4i", 0.4078, 0, 0.2127]], "relaxed_in": "r²SCAN", "starting_structure": "a calculated one from the Alexandria database"}, "ground_state": {"method": "r²SCAN", "program": "dft", "energy_above_hull_meV_per_atom": 15, "magnetic_order": "none"}, "notes_on_the_results": {"notes": ["At Zn, a coarser mesh of k-points changes the gradient by 8%.", "At Ag1 and Ag2, a coarser mesh of k-points may change the gradient by up to a quarter, or by 0.04 × 10²¹ V/m² where it is small.", "Where the asymmetry is near 1, Vzz's sign and axis say little."]}, "run_times": {"this_property": ["r²SCAN single point with electric field gradients, 2 runs (5 atoms): 12 s (2,304 k-points) and 16 s (5,250 k-points) on 16 vCPUs."]}}